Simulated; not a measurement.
{"formula": "Fe3Ru", "space_group": "P4/mmm", "property": "relaxed structure and formation energy", "method": {"name": "r²SCAN", "program": "dft", "known_error": "On magnetic metals in our tests, it missed measured formation enthalpies by 0.08 eV per atom and volumes by 2% on average. Its competing phases and elements may have used any of our builds. Put on one zero, their energies agreed within 0.13 meV per atom in nine of ten, but about one magnetic run in fifty ended in another state."}, "notes": ["A learned potential took the relaxation's first steps, and DFT finished it. No distortion of lower symmetry was looked for, except any that an order of spins or orbitals brings, so the crystal may be unstable against one.", "The hull is built from a list of measured and predicted phases of these elements, in the same method. Most of those were relaxed by a learned potential and then loosely by DFT, which in a few left the potential's cell as it was.", "In our tests the cohesive energies of 22 transition metals missed by 0.4 eV per atom on average, and a compound carries its elements' errors in proportion.", "The states at the Fermi level are averaged over about 0.1 eV.", "A label such as Fe1 counts that element's sites, in the structure's order.", "The formation energy is relative to ferromagnetic bcc Fe and hcp Ru.", "Our list of phases has no other structure of this formula, so none was compared.", "r²SCAN puts the magnetic metals Cr, Fe and Co too low in energy beside many of their compounds, so one that has been made can seem unstable, most of all where that element is among its competing phases. In our tests, the formation energies of CoSb, Co₂P, Zr₂Co, HfCo₂, FeGe, FeSi and Cr₃Si lay about 0.1 to 0.2 eV per atom above measured ones, but those of Pt's alloys with Cr or Fe (CrPt₃, FePt, FePt₃ and Fe₃Pt) lay about as far below.", "r²SCAN can give a metal moments that are too large, or that the real one lacks, and can choose the wrong order."], "structure": {"cell": {"a": 2.906, "c": 5.873}, "sites": [["Fe", "1a", 0, 0, 0], ["Fe", "2h", 0.5, 0.5, 0.2438], ["Ru", "1b", 0, 0, 0.5]], "relaxed_in": "r²SCAN", "before_relaxation": {"source": "a calculated one from the Alexandria database", "space_group": "P4/mmm", "cell": {"a": 2.893, "c": 5.891}, "sites": [["Fe", "1a", 0, 0, 0], ["Fe", "2h", 0.5, 0.5, 0.2386], ["Ru", "1b", 0, 0, 0.5]]}}, "values": {"formation_energy_eV_per_atom": 0.016, "energy_above_hull_meV_per_atom": 16, "cohesive_energy_eV_per_atom": 5.06, "band_gap_eV": 0.0, "states_at_fermi_level_per_eV_per_atom": 0.7, "unenhanced_sommerfeld_coefficient_mJ_per_K2_per_mol_of_atoms": 1.66, "density_g_per_cm3": 8.99, "volume_Å3_per_atom": 12.4, "magnetic_order": "ferromagnetic", "kind_of_order_is_decided_in_this_method": true, "net_moment_μB_per_formula_unit": 8.85, "dimensions_of_bonding": 3, "is_polar": false, "nearest_neighbours_Å": {"Fe–Fe": 2.5, "Fe–Ru": 2.55}, "neighbours": {"Fe1": "12 Fe (8 at 2.50 and 4 at 2.91 Å) and 2 Ru at 2.94 Å", "Fe2": "9 Fe (4 at 2.50, 1 at 2.86 and 4 at 2.91 Å) and 4 Ru at 2.55 Å", "Ru": "10 Fe (8 at 2.55 and 2 at 2.94 Å) and 4 Ru at 2.91 Å"}, "lowest_mixture_of_other_formulas": [{"formula": "Fe", "share_of_atoms": 0.75}, {"formula": "Ru", "share_of_atoms": 0.25}], "energy_above_that_mixture_meV_per_atom": 16}, "run_times": {"relaxation_and_ground_state": ["The learned potential PET-OMat, first guess at the structure, which DFT may not use (4 atoms): 6 s on 4 vCPUs (AMD EPYC).", "r²SCAN single point, 17 runs: from 4 s (4 atoms, 576 k-points, light settings) to 43 s (16 atoms, 144 k-points, spin-polarised, light settings) on 4 vCPUs (Intel Xeon), summing to 3.9 min.", "r²SCAN single point (8 atoms, 2,048 k-points, spin-polarised): 20 s on 16 vCPUs (Intel Xeon).", "r²SCAN relaxation (4 atoms, 810 k-points, spin-polarised, 7 steps): 20 s on 4 vCPUs (Intel Xeon).", "r²SCAN relaxation, 2 runs (spin-polarised, 6 steps): 16 s (8 atoms, 392 k-points) and 20 s (4 atoms, 4,096 k-points) on 16 vCPUs (Intel Xeon).", "r²SCAN relaxation, 2 runs (8 atoms, 392 k-points, spin-polarised): 33 s (2 steps) and 2.0 min (10 steps) on 16 vCPUs (Intel Xeon).", "r²SCAN single point with band energies (4 atoms, 4,096 k-points, bands at 378 k-points, spin-polarised): 13 s on 16 vCPUs (Intel Xeon).", "Together these used 77 vCPU-minutes."]}}